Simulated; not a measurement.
{"fragment": "BF", "formula": "BF", "face": "Rh(111)", "about": "Part of a network of reactions for the thermal atomic layer deposition of Rh on itself. The slab was cut from the crystal at rev-vdW-DF2's lattice (a = 3.811 Å), and is 6.6 Å thick, with its lowest 50% of atoms held. In rev-vdW-DF2's tests of this slab with Cl, CO and an adatom, a finer k-mesh than the energies' moved an energy of adsorption by up to 0.01 eV (0.6%), a wider cell (where the site was the same) by 0.04 eV (2.1%), and more held layers by 0.06 eV (3.0%), where the percentages are of those energies' mean size. The clean slab has no moment in rev-vdW-DF2, but r²SCAN+rVV10 has a magnetic state that is 3 meV an atom lower, which isn't used.", "method": "Plane-wave PAW DFT. rev-vdW-DF2 made the structures and vibrations, from starts that learned potentials proposed, and r²SCAN+rVV10, optB88-vdW and RPBE are single points on those structures. optB88-vdW is close kin to rev-vdW-DF2, so their agreement shows little, and RPBE has no dispersion, so it binds large fragments too weakly. A star marks what is adsorbed. Each fragment is alone in its cell on a clean face, where a film that grows is crowded and rough. Energies are electronic, with no zero-point energy unless they say so. The slab is Rh64, with its lowest 32 atoms held, in a cell of 1.01 nm² by 22.5 Å, with a dipole correction. Its k-mesh is 2×2 shifted for structures and 3×3 shifted for energies, which are extrapolated from a Gaussian smearing of 0.2 eV. Each energy had a search for lower electronic states. rev-vdW-DF2's also tested for a magnet, and the other methods have spin only where it found one. Free molecules and solids were relaxed in rev-vdW-DF2 too, in cells and meshes of their own, and each method has one cutoff for them and the slab. Atoms count as bonded within 1.22 times the sum of their covalent radii plus 0.1 Å, and hollows of different stacking aren't told apart. Wavenumbers are with the slab held still, so by the reduced mass the stretch of a bond to one of its atoms is too low, by up to about half where that atom is much the lighter.", "search": "The learned potential PET-MAD relaxed 40 starts, which were made by docking it at random sites. It then tried 16 changes to the lowest. Another learned potential relaxed 48 more starts. DFT relaxed 2 of the proposed structures.", "known_errors": ["Against 9 binding energies of H, O and small molecules on Ru, Rh and Ir, derived from measurements, the mean absolute error was 0.33 eV (29% of the mean size) in rev-vdW-DF2, 0.49 (43%) in r²SCAN+rVV10, 0.33 (29%) in optB88-vdW and 0.29 (25%) in RPBE. In rev-vdW-DF2, all of them were too strong. RPBE's error is mostly that of NH₃ and two alkanes, which it binds too weakly or not at all. In rev-vdW-DF2, 7 differences between them of over 0.2 eV (0.61 on average) were 25% off, and 100% had the right sign. So rev-vdW-DF2 missed our pass mark (0.2 eV and 25%, with differences under 50% off and 85% right in sign). Trends between faces are barely tested. No measured case had a halogen, a precursor or a large ligand, or was on Mo or a compound.", "A random 75 early fragments were searched again, about three times as hard and from another seed. In rev-vdW-DF2 that found a state over 0.1 eV lower (3% of a mean formation energy) in 6 of them, by at most 0.8 eV. The larger ones among them had had about 50 to 65 starts on PET-MAD, where later ones have 112."], "formation_energy_eV": {"reaction": "BH3(g) + HF(g) → BF* + 2 H2(g)", "rev-vdW-DF2": -3.19, "r²SCAN+rVV10": -3.37, "optB88-vdW": -3.12, "RPBE": -2.72, "range": "0.65 eV, 21% of their mean size (0.25 eV without RPBE)", "signs": "agree"}, "in_rev-vdW-DF2": {"bonded": "B to 3 Rh", "bonds_to_the_slab_Å": {"B1–Rh(s)": [2.1, 2.1, 2.1]}, "own_bonds_Å": {"B1–F2": 1.32}, "bader_charge_e": 0.18, "bader_charges_e": {"B1": 1.01, "F2": -0.83}, "work_function_eV": {"clean": 5.43, "with_it": 5.64}, "d_band_centre_of_the_bonded_atoms_when_clean_eV": -1.77, "largest_move_of_a_slab_atom_Å": 0.08, "wavenumbers_cm-1": "130 131 332 334 337 1262", "poses_and_their_eV_above_it_on_the_structures_mesh": [["B to 3 Rh", 0.0], ["B to 3 Rh", 0.09]], "structure_Å": "B1 0.00 0.00 1.42; F2 0.00 0.00 2.74; Rh(s) -1.39 -0.79 0.06; Rh(s) 1.38 -0.80 0.06; Rh(s) -0.01 1.60 0.06"}, "run_times": ["a search for a fragment's poses with the learned potential PET-MAD (66 atoms): 99 s on 16 vCPUs (AMD EPYC).", "relaxations with a learned potential, and not DFT (66 atoms): 6 s on one shared H100.", "rev-vdW-DF2 relaxation of a slab, 3 runs (64 to 66 atoms): 27 to 77 s each on 16 vCPUs (AMD EPYC, Intel Xeon).", "rev-vdW-DF2 single point on a slab, with a search for lower electronic states, 3 runs (64 to 66 atoms): 21 to 286 s each on 16 vCPUs (AMD EPYC).", "r²SCAN+rVV10 single point on a slab, with a search for lower electronic states, 2 runs (64 to 66 atoms): 103 to 136 s each on 16 vCPUs (AMD EPYC).", "optB88-vdW single point on a slab, with a search for lower electronic states, 2 runs (64 to 66 atoms): 43 to 58 s each on 16 vCPUs (AMD EPYC).", "RPBE single point on a slab, with a search for lower electronic states, 2 runs (64 to 66 atoms): 26 to 41 s each on 16 vCPUs (AMD EPYC).", "rev-vdW-DF2 force constants of an adsorbate by finite differences in the DFT code (66 atoms): 172 s on 16 vCPUs (AMD EPYC)."]}